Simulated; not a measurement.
{"formula": "Na6Mn3Br14", "space_group": "P3", "property": "band gap", "method": {"name": "HSE06, without phonons or spin–orbit coupling", "program": "dft", "known_error": "In our tests on 44 magnetic insulators of 3d metals, HSE06 missed the measured gap, mostly an edge of absorption, by 0.7 eV on average, and was usually too wide."}, "notes": ["The least direct gap is taken within one spin.", "HSE06 can hold up moments and open a false gap in a compound that is really a metal, as many with one d electron or a mixed valence are.", "The remaining notes are on the crystal's structure and ground state.", "r²SCAN+U+rVV10 can choose the wrong magnetic order, or give one to a crystal that really has none."], "caution": "The crystal's structure or ground state is in some doubt; see the notes after the results.", "values": {"band_gap_eV": 1.28, "gap_type": "indirect", "valence_top_at": "Γ", "conduction_bottom_at": "L", "least_direct_gap_eV": 1.33, "least_direct_gap_at": "Γ", "sizes_of_the_largest_moments_within_atomic_spheres_μB": {"Mn": 4.42}}, "structure": {"cell": {"a": 10.75, "c": 6.753}, "sites": [["Na", "3d", 0.0616, 0.4668, 0], ["Na", "3d", 0.2467, 0.2074, 0.4973], ["Mn", "1a", 0, 0, 0.0866], ["Mn", "1b", "1/3", "2/3", 0.5962], ["Mn", "1c", "2/3", "1/3", 0.5197], ["Br", "1a", 0, 0, 0.719], ["Br", "1b", "1/3", "2/3", 0.2281], ["Br", "3d", 0.0394, 0.2303, 0.2395], ["Br", "3d", 0.1593, 0.7285, 0.7592], ["Br", "3d", 0.4571, 0.1818, 0.7356], ["Br", "3d", 0.5112, 0.3863, 0.3038]], "relaxed_in": "r²SCAN+U+rVV10 (U = 1.7 eV on Mn)", "starting_structure": "a calculated one from the Alexandria database"}, "ground_state": {"method": "r²SCAN+U+rVV10", "program": "dft", "energy_above_hull_meV_per_atom": 75, "band_gap_eV": 0.58, "magnetic_order": "ferromagnetic", "kind_of_order_is_decided_in_this_method": false}, "notes_on_the_results": {"notes": ["Both edges belong to the majority spin.", "The remaining notes are on the crystal's structure and ground state.", "The magnetic order is undecided, since the lowest states are too close to rank with confidence.", "The gap depends on the order: in r²SCAN+U+rVV10 and on the same k-points, another state, with a net moment of 3.0 μB per formula unit, has a gap that is 0.08 eV wider."]}, "run_times": {"this_property": ["HSE06 single point with band energies (23 atoms, 12 k-points, bands at 2 k-points, spin-polarised): 2.8 min on 16 vCPUs (Intel Xeon)."]}}